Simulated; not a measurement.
{"formula": "MgCoGa4", "space_group": "Pmma", "property": "plasma frequency and Fermi velocity", "method": {"name": "r²SCAN", "program": "The DFT code and BoltzTraP2 26.3.1", "known_error": "In our tests on 28 metals, its plasma frequencies missed the measured ones by 13% in the median and were mostly too high, most of all in the magnets Fe and FeSn, at 1.7 and 2.6 times the measured."}, "notes": ["BoltzTraP2 interpolated the bands from 495 irreducible k-points. The sums over the Fermi surface are at 300 K, without spin–orbit coupling. The plasma frequency is Drude's, unscreened. All electrons are taken to have one mean free path λ, which isn't calculated. Correlations that make electrons heavier are left out.", "The remaining notes are on the crystal's structure and ground state.", "r²SCAN puts the magnetic metals Cr, Fe and Co too low in energy beside many of their compounds, so one that has been made can seem unstable, most of all where that element is among its competing phases."], "structure": {"cell": {"a": 7.789, "b": 3.762, "c": 6.459}, "sites": [["Mg", "2e", 0.25, 0, 0.4073], ["Co", "2e", 0.25, 0, 0.809], ["Ga", "2a", 0, 0, 0], ["Ga", "2f", 0.25, 0.5, 0.0688], ["Ga", "4j", 0.0668, 0.5, 0.6853]], "relaxed_in": "r²SCAN", "starting_structure": "a calculated one from the Alexandria database"}, "values": {"plasma_frequency_eV": 4.0, "rms_fermi_velocity_1e5_m_per_s": 7.08, "resistivity_times_mean_free_path_1e-16_ohm_m2": 22.9, "lowest_plasma_frequency_eV": 3.42, "highest_plasma_frequency_eV": 4.91, "resistivity_times_mean_free_path_along_best_axis_1e-16_ohm_m2": 14.9, "resistivity_times_mean_free_path_along_worst_axis_1e-16_ohm_m2": 32.9}, "ground_state": {"method": "r²SCAN", "program": "dft", "energy_above_hull_meV_per_atom": 21, "magnetic_order": "none"}, "notes_on_the_results": {"notes": ["The plasma frequency is 4.91 eV along b, 3.50 along c and 3.42 along a, with a root mean square of 4.00. On their own k-mesh, these sums have 0.19 states per eV and atom at the Fermi level.", "The resistivity times λ is 14.9 × 10⁻¹⁶ Ω m² along b, 29.6 along c and 32.9 along a, with a harmonic mean of 22.9."]}, "run_times": {"this_property": ["r²SCAN single point with band energies, 5 runs (12 atoms, 240 k-points): from 9 s (bands at 84 k-points) to 19 s (bands at 495 k-points) on 16 vCPUs, summing to 77 s.", "BoltzTraP2, band interpolation and Boltzmann transport, 3 runs (12 atoms, 6 bands): from 5 s (84 irreducible k-points) to 7 s (495 irreducible k-points) on 4 vCPUs (AMD EPYC), summing to 19 s.", "Together these used 22 vCPU-minutes."]}}